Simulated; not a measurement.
{"formula": "ZnMn2F6", "space_group": "P4_2/mnm", "property": "altermagnetism and spin splitting", "method": {"name": "r²SCAN+U (U = 1.7 eV on Mn)", "program": "dft", "known_error": "Its classing of a given order agreed with a second analysis for all 137 antiferromagnets in our tests, so it is as sure as the calculated order and structure."}, "notes": ["The remaining notes are on the crystal's structure and ground state.", "In our tests on five chlorides and bromides, the gap in r²SCAN with a U was up to 1.5 eV too narrow. We have tested no fluoride, whose gap may be several eV too narrow.", "r²SCAN+U can choose the wrong magnetic order, or give one to a crystal that really has none."], "caution": "Some of these results are doubtful; see the notes after them.", "structure": {"cell": {"a": 4.827, "c": 9.751}, "sites": [["Zn", "2a", 0, 0, 0], ["Mn", "4e", 0, 0, 0.3337], ["F", "4f", 0.2968, 0.2968, 0], ["F", "8j", 0.3077, 0.3077, 0.3392]], "relaxed_in": "r²SCAN+U (U = 1.7 eV on Mn)", "starting_structure": "a calculated one from the Alexandria database"}, "values": {"is_altermagnet": false, "largest_spin_moment_within_a_sphere_μB": 4.26, "best_other_order_less_best_altermagnet_meV_per_magnetic_atom": 0.0}, "ground_state": {"method": "r²SCAN+U", "program": "dft", "energy_above_hull_meV_per_atom": 3, "magnetic_order": "antiferromagnetic"}, "notes_on_the_results": {"notes": ["In the calculated order, spins are opposed in all of the Mn–Mn pairs at 3.24 Å and in all at 3.78 Å. The real crystal's pattern can be another.", "It isn't an altermagnet, since an inversion takes one spin's atoms to the other's, which makes the two spins' bands the same at every k-point. Of the orders that were searched, the best altermagnet lies within 0.5 meV per Mn of it, which is too close to rank. That compares the best order of each sort on the structure and k-points of the search's rougher runs, and so leaves out what each gains by relaxing."]}}